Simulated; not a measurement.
{"formula": "Ba(SH)I", "space_group": "P6_3mc", "property": "relaxed structure and formation energy", "method": {"name": "r²SCAN+rVV10", "program": "dft"}, "notes": ["A learned potential took the relaxation's first steps, and DFT finished it. No distortion of lower symmetry was looked for, except any that an order of spins or orbitals brings, so the crystal may be unstable against one.", "The values with spin–orbit coupling rest on a further run, with no atom moved. All the others leave it out.", "The hull is built from a list of measured and predicted phases of these elements, in the same method. Most of those were relaxed by a learned potential and then loosely by DFT, which in a few left the potential's cell as it was.", "The formation energy leaves out zero-point energy, which matters with so much hydrogen.", "The gap in r²SCAN+rVV10 is typically 20 to 30% too narrow, by our tests.", "With spin–orbit coupling a gap in r²SCAN+rVV10 is usually too narrow, so it needn't be nearer the real one than the gap without."], "values": {"formation_energy_eV_per_atom": -1.476, "energy_above_hull_meV_per_atom": 76, "cohesive_energy_eV_per_atom": 3.75, "band_gap_eV": 4.1, "gap_is_direct": false, "least_direct_gap_eV": 4.19, "density_g_per_cm3": 3.73, "volume_Å3_per_atom": 33.12, "magnetic_order": "none", "formation_energy_with_spin_orbit_eV_per_atom": -1.47, "band_gap_with_spin_orbit_eV": 3.93, "least_direct_gap_with_spin_orbit_eV": 4.09, "dimensions_of_bonding": 3, "is_polar": true, "nearest_neighbours_Å": {"H–S": 1.34, "Ba–S": 3.12, "H–I": 3.35}, "neighbours": {"Ba": "3 S at 3.12 Å and 4 I (1 at 3.60 and 3 at 3.63 Å)", "H": "1 S at 1.34 Å, facing 3 I at 3.35 Å (S–H···I 116°, beyond van der Waals contact)", "S": "1 H at 1.34 Å and 3 Ba at 3.12 Å", "I": "3 H at 3.35 Å (bonded to other atoms) and 4 Ba (1 at 3.60 and 3 at 3.63 Å)"}, "lowest_mixture_of_other_formulas": [{"formula": "Ba(SH)2", "space_group": "P2_1/c", "share_of_atoms": 0.625, "formation_energy_eV_per_atom": -1.134, "structure_is_from": "our own calculations"}, {"formula": "BaI2", "space_group": "Pnma", "share_of_atoms": 0.375, "formation_energy_eV_per_atom": -2.096, "structure_is_from": "the Materials Project"}], "energy_above_that_mixture_meV_per_atom": 18}, "structure": {"cell": {"a": 5.218, "c": 11.237}, "sites": [["Ba", "2b", "1/3", "2/3", 0], ["H", "2a", 0, 0, 0.1902], ["S", "2a", 0, 0, 0.0707], ["I", "2b", "1/3", "2/3", 0.3202]], "relaxed_in": "r²SCAN+rVV10", "before_relaxation": {"source": "a calculated one, made by putting other elements into a structure from the Materials Project or the Crystallography Open Database and relaxing it with the learned potential PET-OMat", "space_group": "P6_3mc", "cell": {"a": 5.319, "c": 11.471}, "sites": [["Ba", "2b", "1/3", "2/3", 0], ["H", "2a", 0, 0, 0.1788], ["S", "2a", 0, 0, 0.0615], ["I", "2b", "1/3", "2/3", 0.3171]]}}, "notes_on_the_results": {"notes": ["Through its 3 S and 4 I, Ba shares edges with 6 Ba, and corners with 6 Ba.", "The formation energy is relative to bcc Ba, H₂ molecules, orthorhombic S₈ and solid I₂.", "The crystal lies 76 meV per atom above another structure of this formula, one from our own calculations in space group Cmc2_1. That structure has a formation energy of −1.552 eV per atom and 28.1 Å³ per atom, and is listed with 8 atoms in its primitive cell. On its own mesh of k-points, that structure's gap is 3.5 eV in r²SCAN+rVV10.", "No moments survive from a start with parallel spins.", "The band gap is indirect, from H to M. The least direct gap lies at M."], "on_the_method": {"known_error": "On compounds with a large volume per atom in our tests, it missed measured formation enthalpies by 0.06 eV per atom and volumes by 1.7% on average. Its competing phases and elements may have used any of our builds. Put on one zero, their energies agreed within 0.13 meV per atom in nine of ten, but about one magnetic run in fifty ended in another state."}}, "run_times": {"relaxation_and_ground_state": ["r²SCAN+rVV10 single point, 3 runs (8 atoms): from 6 s (196 k-points) to 13 s (50 k-points, spin-polarised) on 4 vCPUs (Intel Xeon 6975P-C), summing to 25 s.", "r²SCAN+rVV10 relaxation (8 atoms, 50 k-points, 5 steps): 15 s on 4 vCPUs (Intel Xeon 6975P-C).", "r²SCAN+rVV10 single point with band energies, 2 runs (8 atoms, 50 k-points): 12 s (bands at 38 k-points) and 13 s (bands at 22 k-points) on 4 vCPUs (Intel Xeon).", "r²SCAN+rVV10+SOC single point with band energies, 2 runs (8 atoms, 32 k-points): 12 s (bands at 9 k-points) and 18 s (with a search for the band edges over many further k-points) on 4 vCPUs.", "Together these used 6.3 vCPU-minutes."]}}